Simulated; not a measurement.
{"material": "amorphous Si₀.₇Al₀.₃O₀.₇₄N₀.₇₄ on SiGe₃", "family": "amorphous insulators on silicon, germanium and other cubic channels", "design": {"channel": "SiGe3", "host": "Si", "guest": "Al", "share": 0.3, "nitrogen": 0.5}, "what": "one periodic stack of amorphous Si₀.₇Al₀.₃O₀.₇₄N₀.₇₄ and SiGe₃(001), with two interfaces", "formula": "Al19Ge64N53O53Si68", "method": "A stack is periodic, with two abrupt interfaces on SiGe₃(001), and has no native oxide, interlayer, hydrogen or fixed charge. The insulator has just enough extra anions to take the electrons of the faces' cut bonds. The channel is an unstrained, ordered cell of eight atoms, and not a random alloy. The insulator was melted and quenched between the faces by the learned potential PET-MAD, with every mass set to 25 u, under restraints that keep the channel whole, its back bonds free of anions, the anions apart and the film unpolarised. Then r²SCAN relaxed it for up to about eight steps at one k-point, with the channel's inner planes held, and lined up the two sides by the potentials at their atoms. The insulator's edges are medians over 6 cells of the glass alone, which PET-MAD quenched and r²SCAN relaxed. They are from PBE0 with 1/ε∞ of exact exchange, in one snapshot of PET-MAD's zero-point and 300 K vibrations. The channel's edges are HSE06's at r²SCAN's lattice, with the valence edge raised as spin–orbit coupling raises r²SCAN's. The code is our DFT code, but for the channel's lattice and spin–orbit shift and the glass's ε∞, which are VASP's.", "check_against_measurements": {"summary": "This method failed its check, against internal photoemission from one group on 12 channels and photoemission from seven groups on silicon. Between channels, a change in the insulator's conduction edge over the channel's valence edge was 0.68 eV off (root mean square), where 0.5 was allowed and predicting no change gives 0.70. A change of insulator was 0.69 eV off for electrons, against 0.64, and 0.87 for holes, against 0.92. Without silica, both were about twice as far off as predicting no change. Against internal photoemission, the conduction edges of insulators other than silica lay 0.5 eV too low on silicon, on average, and 0.5 eV too high on germanium. Barriers for holes were 0.7 eV too high on average, and Al₂O₃'s and HfO₂'s on silicon 0.9 to 2.3 eV too high. Nine of the alloy channels weren't compared, SiGe among them. The channel's gap, which the barrier for electrons subtracts, is unchecked, as are the density, the permittivity and the bonds.", "properties": {}}, "caveats": ["The potential feels no long-range field, and it sets where the ions near the interface end up, and so the interface's dipole. Melting eight pairs again in r²SCAN moved their mean barriers by up to 0.7 eV, and the standard errors leave that out.", "A stack has a gap if r²SCAN gives it over 0.3 eV at its one k-point. The others are averaged in, and the mean is unsound if they are the majority.", "By our own rule, a cell is partly crystallised if its cations' strongest Bragg peak is over half a perfect crystal's. Glassy ones have 0.15 to 0.4 of it, and some lie between.", "The hybrid's gaps of these glasses can miss those of real films by about 2 eV either way. Silica's is 9.9 eV against a measured 8.9 (Afanas'ev and Stesmans, 2000)."], "this_stack": {"electron_barrier_ev": null, "hole_barrier_ev": null, "r2scan_gap_at_one_k_point_ev": 0.146}, "mean_of_all_stacks": {"electron_barrier_ev": null, "hole_barrier_ev": null, "percent_with_a_gap": 20.0}, "partly_crystallised": false, "strongest_bragg_peak_of_the_cations": 0.137, "mean_atom_of_the_channel_faces": {"bonds_to_insulator_anions": 1.75, "bonds_to_insulator_cations": 0.375, "bonds_along_the_face": 0.0, "share_with_under_four_bonds": 0.125}, "largest_force_left_ev_angstrom": 0.092, "quench_ps": 13.8, "structure_from_learned_potential": {"lattice_angstrom": [[11.229, 0.0, 0.0], [0.0, 11.229, 0.0], [0.0, 0.0, 32.481]], "sites_fractional": [["Ge", 0.031, 0.0405, 0.4383], ["Ge", 0.2485, 0.2414, 0.4249], ["Ge", 0.9544, 0.4589, 0.4395], ["Ge", 0.2262, 0.7428, 0.4391], ["Ge", 0.5365, 0.0356, 0.4354], ["Ge", 0.7318, 0.2621, 0.4263], ["Ge", 0.4562, 0.4503, 0.4304], ["Ge", 0.6892, 0.7439, 0.4311], ["Ge", 0.3757, 0.1057, 0.3869], ["Ge", 0.3554, 0.6164, 0.3933], ["Ge", 0.8747, 0.1292, 0.3915], ["Ge", 0.8528, 0.6167, 0.396], ["Si", 0.1152, 0.3771, 0.3905], ["Si", 0.1187, 0.8806, 0.3933], ["Si", 0.6107, 0.3788, 0.3812], ["Si", 0.6261, 0.8983, 0.3865], ["Si", 0.2434, 0.989, 0.3464], ["Si", 0.2407, 0.4967, 0.3469], ["Si", 0.7586, 0.0041, 0.3454], ["Si", 0.744, 0.4995, 0.3451], ["Ge", 0.9989, 0.2513, 0.3465], ["Ge", 0.9903, 0.7494, 0.3514], ["Ge", 0.4931, 0.2422, 0.344], ["Ge", 0.4963, 0.7486, 0.3498], ["Ge", 0.1264, 0.1236, 0.3025], ["Ge", 0.3736, 0.3764, 0.3025], ["Ge", 0.1264, 0.6236, 0.3025], ["Ge", 0.3736, 0.8764, 0.3025], ["Ge", 0.6264, 0.1236, 0.3025], ["Ge", 0.8736, 0.3764, 0.3025], ["Ge", 0.6264, 0.6236, 0.3025], ["Ge", 0.8736, 0.8764, 0.3025], ["Ge", 0.0014, 0.9986, 0.2583], ["Ge", 0.2486, 0.2514, 0.2583], ["Ge", 0.0014, 0.4986, 0.2583], ["Ge", 0.2486, 0.7514, 0.2583], ["Ge", 0.5014, 0.9986, 0.2583], ["Ge", 0.7486, 0.2514, 0.2583], ["Ge", 0.5014, 0.4986, 0.2583], ["Ge", 0.7486, 0.7514, 0.2583], ["Ge", 0.3736, 0.1236, 0.2151], ["Ge", 0.3736, 0.6236, 0.2151], ["Ge", 0.8736, 0.1236, 0.2151], ["Ge", 0.8736, 0.6236, 0.2151], ["Si", 0.1264, 0.3764, 0.2151], ["Si", 0.1264, 0.8764, 0.2151], ["Si", 0.6264, 0.3764, 0.2151], ["Si", 0.6264, 0.8764, 0.2151], ["Si", 0.2486, 0.9986, 0.1729], ["Si", 0.2486, 0.4986, 0.1729], ["Si", 0.7486, 0.9986, 0.1729], ["Si", 0.7486, 0.4986, 0.1729], ["Ge", 0.0014, 0.2514, 0.1729], ["Ge", 0.0014, 0.7514, 0.1729], ["Ge", 0.5014, 0.2514, 0.1729], ["Ge", 0.5014, 0.7514, 0.1729], ["Ge", 0.1264, 0.1236, 0.1296], ["Ge", 0.3736, 0.3764, 0.1296], ["Ge", 0.1264, 0.6236, 0.1296], ["Ge", 0.3736, 0.8764, 0.1296], ["Ge", 0.6264, 0.1236, 0.1296], ["Ge", 0.8736, 0.3764, 0.1296], ["Ge", 0.6264, 0.6236, 0.1296], ["Ge", 0.8736, 0.8764, 0.1296], ["Ge", 0.0123, 0.9954, 0.0837], ["Ge", 0.2539, 0.2442, 0.0879], ["Ge", 0.008, 0.5014, 0.0865], ["Ge", 0.2592, 0.7451, 0.0818], ["Ge", 0.5113, 0.9885, 0.0869], ["Ge", 0.7512, 0.2498, 0.0842], ["Ge", 0.5092, 0.4931, 0.0835], ["Ge", 0.7535, 0.7524, 0.0856], ["Ge", 0.3872, 0.1187, 0.0486], ["Ge", 0.3899, 0.615, 0.0368], ["Ge", 0.8795, 0.12, 0.0428], ["Ge", 0.8924, 0.6386, 0.0426], ["Si", 0.1371, 0.3755, 0.048], ["Si", 0.1498, 0.8846, 0.0378], ["Si", 0.6431, 0.3795, 0.0375], ["Si", 0.6314, 0.8683, 0.041], ["Si", 0.2821, 0.0122, 0.9986], ["Si", 0.2676, 0.4661, 0.9999], ["Si", 0.7414, 0.0102, 0.0029], ["Si", 0.7845, 0.5108, 0.9993], ["Ge", 0.9793, 0.2899, 0.0076], ["Ge", 0.0112, 0.7788, 0.9968], ["Ge", 0.4798, 0.2627, 0.0032], ["Ge", 0.5601, 0.7111, 0.9941], ["N", 0.8819, 0.2523, 0.6056], ["Si", 0.36, 0.5593, 0.6627], ["Si", 0.7637, 0.3417, 0.5929], ["N", 0.9071, 0.9297, 0.5695], ["N", 0.2069, 0.3186, 0.7484], ["Si", 0.0369, 0.4297, 0.9475], ["Si", 0.1131, 0.2352, 0.7206], ["Al", 0.6348, 0.4929, 0.8089], ["N", 0.6446, 0.5348, 0.8971], ["O", 0.8683, 0.1766, 0.8357], ["O", 0.3674, 0.9456, 0.9634], ["Si", 0.4895, 0.5328, 0.8857], ["O", 0.0191, 0.0648, 0.9443], ["Si", 0.001, 0.9911, 0.5325], ["Si", 0.6185, 0.8198, 0.6356], ["N", 0.1871, 0.4591, 0.8429], ["Si", 0.1768, 0.0934, 0.8526], ["N", 0.6916, 0.3562, 0.8377], ["Al", 0.3695, 0.7775, 0.8405], ["O", 0.7318, 0.5715, 0.503], ["N", 0.4192, 0.193, 0.7473], ["Al", 0.5064, 0.2802, 0.4837], ["Si", 0.4872, 0.8955, 0.764], ["N", 0.6104, 0.1792, 0.4509], ["Al", 0.3966, 0.6387, 0.7543], ["O", 0.072, 0.3137, 0.6808], ["O", 0.1011, 0.1998, 0.8784], ["Si", 0.8866, 0.1541, 0.6448], ["Si", 0.3997, 0.3206, 0.9299], ["N", 0.3263, 0.71, 0.6637], ["Si", 0.578, 0.1509, 0.5707], ["Si", 0.3941, 0.0027, 0.6314], ["Al", 0.6691, 0.7316, 0.7217], ["Si", 0.1678, 0.1657, 0.5107], ["N", 0.5927, 0.0161, 0.9117], ["Al", 0.2525, 0.8804, 0.9049], ["N", 0.5427, 0.4517, 0.4782], ["N", 0.8213, 0.3668, 0.4581], ["N", 0.7186, 0.4548, 0.6249], ["Al", 0.5748, 0.2246, 0.7277], ["N", 0.9619, 0.5086, 0.493], ["O", 0.1039, 0.8869, 0.5427], ["Al", 0.6299, 0.1581, 0.9376], ["O", 0.8479, 0.2156, 0.6885], ["N", 0.0587, 0.0024, 0.8378], ["O", 0.9973, 0.1835, 0.7464], ["O", 0.6655, 0.1274, 0.9896], ["O", 0.4194, 0.8816, 0.8072], ["Si", 0.859, 0.1576, 0.7339], ["N", 0.1064, 0.6354, 0.8952], ["N", 0.0329, 0.1012, 0.6377], ["Si", 0.7206, 0.002, 0.6866], ["N", 0.846, 0.9809, 0.8895], ["Si", 0.1908, 0.7862, 0.6577], ["Si", 0.1207, 0.4063, 0.6445], ["Si", 0.8968, 0.531, 0.7906], ["O", 0.9638, 0.9789, 0.4835], ["Al", 0.4286, 0.0399, 0.9217], ["Si", 0.7195, 0.5884, 0.6475], ["O", 0.6082, 0.6791, 0.6316], ["O", 0.6813, 0.8691, 0.5952], ["Si", 0.724, 0.6454, 0.9205], ["N", 0.4879, 0.3804, 0.8926], ["Si", 0.9838, 0.724, 0.9017], ["O", 0.5889, 0.4255, 0.762], ["Si", 0.4122, 0.0532, 0.5365], ["N", 0.153, 0.327, 0.6], ["O", 0.9647, 0.5666, 0.834], ["Al", 0.4191, 0.7459, 0.9369], ["O", 0.9765, 0.5858, 0.7542], ["O", 0.2515, 0.7565, 0.9437], ["Si", 0.5727, 0.4785, 0.716], ["Si", 0.9022, 0.036, 0.8433], ["O", 0.3661, 0.3926, 0.7975], ["O", 0.129, 0.7663, 0.7027], ["O", 0.0675, 0.289, 0.9588], ["Al", 0.0371, 0.2124, 0.5903], ["O", 0.833, 0.96, 0.8089], ["N", 0.1669, 0.5153, 0.9615], ["O", 0.1432, 0.6839, 0.479], ["O", 0.6231, 0.1048, 0.6988], ["N", 0.2331, 0.4784, 0.6689], ["N", 0.2596, 0.0412, 0.8965], ["N", 0.5754, 0.727, 0.472], ["O", 0.7682, 0.7871, 0.7577], ["Si", 0.6469, 0.3764, 0.8872], ["Al", 0.2107, 0.3072, 0.8605], ["O", 0.868, 0.641, 0.9119], ["Si", 0.713, 0.9273, 0.9131], ["Si", 0.7609, 0.9254, 0.7678], ["O", 0.9768, 0.7946, 0.8588], ["O", 0.3486, 0.8283, 0.4585], ["Si", 0.3559, 0.0903, 0.7136], ["N", 0.2491, 0.9414, 0.6442], ["Al", 0.4234, 0.8202, 0.6916], ["Si", 0.2807, 0.5106, 0.8064], ["N", 0.4509, 0.0595, 0.5879], ["N", 0.5059, 0.5829, 0.8359], ["N", 0.4695, 0.1936, 0.9476], ["Al", 0.0686, 0.6059, 0.5189], ["Si", 0.4778, 0.8554, 0.4776], ["O", 0.7607, 0.5719, 0.7951], ["Si", 0.1515, 0.049, 0.6607], ["O", 0.7006, 0.0717, 0.5624], ["N", 0.3744, 0.598, 0.9124], ["Si", 0.9273, 0.9631, 0.9343], ["N", 0.8181, 0.0123, 0.7287], ["N", 0.3926, 0.6207, 0.8152], ["N", 0.9101, 0.4318, 0.9798], ["N", 0.5037, 0.7546, 0.7397], ["N", 0.5008, 0.1726, 0.5255], ["Al", 0.0968, 0.6849, 0.7482], ["N", 0.4529, 0.4936, 0.6273], ["O", 0.4029, 0.1101, 0.6653], ["N", 0.0523, 0.1295, 0.5417], ["N", 0.3964, 0.95, 0.7259], ["O", 0.6824, 0.7821, 0.9075], ["Al", 0.1444, 0.159, 0.9322], ["N", 0.6694, 0.8585, 0.6828], ["O", 0.5762, 0.3473, 0.6905], ["O", 0.2184, 0.1255, 0.9792], ["N", 0.2342, 0.584, 0.7614], ["N", 0.6745, 0.5787, 0.6993], ["O", 0.0924, 0.7954, 0.7862], ["O", 0.013, 0.4258, 0.8986], ["Si", 0.0221, 0.8201, 0.5772], ["Si", 0.8026, 0.2864, 0.8111], ["Si", 0.0649, 0.5197, 0.864], ["O", 0.703, 0.2839, 0.9197], ["O", 0.9831, 0.6836, 0.5607], ["N", 0.1418, 0.1506, 0.4582], ["O", 0.2685, 0.2969, 0.9112], ["Si", 0.0825, 0.8511, 0.8302], ["Al", 0.9767, 0.6364, 0.6193], ["O", 0.6167, 0.9574, 0.7729], ["Si", 0.8207, 0.4557, 0.5035], ["N", 0.1986, 0.111, 0.7052], ["N", 0.079, 0.7694, 0.6226], ["Si", 0.3159, 0.2615, 0.7798], ["O", 0.4068, 0.8349, 0.8917], ["N", 0.3719, 0.3184, 0.4501], ["N", 0.791, 0.0354, 0.6405], ["N", 0.6222, 0.2704, 0.5972], ["O", 0.4581, 0.919, 0.5217], ["O", 0.2777, 0.0749, 0.5218], ["Si", 0.4472, 0.5124, 0.5759], ["O", 0.362, 0.4087, 0.5588], ["N", 0.2589, 0.1901, 0.8226], ["O", 0.8382, 0.666, 0.6397], ["N", 0.424, 0.5243, 0.7128], ["O", 0.4786, 0.8823, 0.6418], ["Si", 0.5853, 0.5836, 0.5023], ["O", 0.0166, 0.4979, 0.6333], ["O", 0.8988, 0.3829, 0.7938], ["O", 0.2135, 0.8222, 0.8543], ["O", 0.1992, 0.3037, 0.5187], ["Si", 0.2161, 0.3937, 0.5578], ["Al", 0.2584, 0.4554, 0.7234], ["Si", 0.2265, 0.6164, 0.9265], ["N", 0.0042, 0.8249, 0.9411], ["N", 0.378, 0.3803, 0.9792], ["Si", 0.7753, 0.9782, 0.5912], ["O", 0.1672, 0.5251, 0.5488], ["O", 0.757, 0.2232, 0.7652], ["N", 0.7954, 0.9386, 0.9612], ["Al", 0.5745, 0.3793, 0.6353], ["N", 0.5184, 0.6039, 0.5472], ["N", 0.7013, 0.6197, 0.9735], ["O", 0.7944, 0.3832, 0.5452]]}, "structure_after_r2scan": {"lattice_angstrom": [[11.229, 0.0, 0.0], [0.0, 11.229, 0.0], [0.0, 0.0, 32.481]], "sites_fractional": [["Ge", 0.0288, 0.0374, 0.4372], ["Ge", 0.2443, 0.241, 0.4248], ["Ge", 0.9513, 0.4569, 0.4394], ["Ge", 0.2244, 0.7388, 0.4386], ["Ge", 0.5308, 0.0327, 0.4352], ["Ge", 0.7289, 0.2586, 0.4269], ["Ge", 0.4564, 0.4475, 0.43], ["Ge", 0.687, 0.7412, 0.4317], ["Ge", 0.3729, 0.1053, 0.3867], ["Ge", 0.3565, 0.6151, 0.3928], ["Ge", 0.8729, 0.128, 0.3907], ["Ge", 0.8526, 0.614, 0.3952], ["Si", 0.1124, 0.3767, 0.3903], ["Si", 0.118, 0.8772, 0.3925], ["Si", 0.6089, 0.3752, 0.3803], ["Si", 0.6252, 0.8984, 0.3867], ["Si", 0.2425, 0.9882, 0.3461], ["Si", 0.2405, 0.4954, 0.3469], ["Si", 0.7568, 0.0025, 0.3452], ["Si", 0.742, 0.4976, 0.345], ["Ge", 0.9981, 0.2504, 0.3462], ["Ge", 0.9897, 0.7483, 0.3507], ["Ge", 0.4908, 0.2396, 0.3439], ["Ge", 0.4965, 0.7486, 0.3496], ["Ge", 0.1264, 0.1236, 0.3025], ["Ge", 0.3736, 0.3764, 0.3025], ["Ge", 0.1264, 0.6236, 0.3025], ["Ge", 0.3736, 0.8764, 0.3025], ["Ge", 0.6264, 0.1236, 0.3025], ["Ge", 0.8736, 0.3764, 0.3025], ["Ge", 0.6264, 0.6236, 0.3025], ["Ge", 0.8736, 0.8764, 0.3025], ["Ge", 0.0014, 0.9986, 0.2583], ["Ge", 0.2486, 0.2514, 0.2583], ["Ge", 0.0014, 0.4986, 0.2583], ["Ge", 0.2486, 0.7514, 0.2583], ["Ge", 0.5014, 0.9986, 0.2583], ["Ge", 0.7486, 0.2514, 0.2583], ["Ge", 0.5014, 0.4986, 0.2583], ["Ge", 0.7486, 0.7514, 0.2583], ["Ge", 0.3736, 0.1236, 0.2151], ["Ge", 0.3736, 0.6236, 0.2151], ["Ge", 0.8736, 0.1236, 0.2151], ["Ge", 0.8736, 0.6236, 0.2151], ["Si", 0.1264, 0.3764, 0.2151], ["Si", 0.1264, 0.8764, 0.2151], ["Si", 0.6264, 0.3764, 0.2151], ["Si", 0.6264, 0.8764, 0.2151], ["Si", 0.2486, 0.9986, 0.1729], ["Si", 0.2486, 0.4986, 0.1729], ["Si", 0.7486, 0.9986, 0.1729], ["Si", 0.7486, 0.4986, 0.1729], ["Ge", 0.0014, 0.2514, 0.1729], ["Ge", 0.0014, 0.7514, 0.1729], ["Ge", 0.5014, 0.2514, 0.1729], ["Ge", 0.5014, 0.7514, 0.1729], ["Ge", 0.1264, 0.1236, 0.1296], ["Ge", 0.3736, 0.3764, 0.1296], ["Ge", 0.1264, 0.6236, 0.1296], ["Ge", 0.3736, 0.8764, 0.1296], ["Ge", 0.6264, 0.1236, 0.1296], ["Ge", 0.8736, 0.3764, 0.1296], ["Ge", 0.6264, 0.6236, 0.1296], ["Ge", 0.8736, 0.8764, 0.1296], ["Ge", 0.0092, 0.9975, 0.0835], ["Ge", 0.2518, 0.2454, 0.0878], ["Ge", 0.006, 0.5036, 0.0865], ["Ge", 0.2571, 0.7454, 0.0819], ["Ge", 0.5089, 0.9897, 0.0867], ["Ge", 0.7486, 0.2506, 0.084], ["Ge", 0.5063, 0.4937, 0.0831], ["Ge", 0.7526, 0.7548, 0.0854], ["Ge", 0.3834, 0.1193, 0.0478], ["Ge", 0.3846, 0.6144, 0.0362], ["Ge", 0.8745, 0.1192, 0.0416], ["Ge", 0.8855, 0.6353, 0.042], ["Si", 0.1328, 0.3757, 0.0475], ["Si", 0.1464, 0.8861, 0.0374], ["Si", 0.6367, 0.3777, 0.0366], ["Si", 0.6283, 0.8684, 0.0407], ["Si", 0.2777, 0.0126, 0.9977], ["Si", 0.2611, 0.4669, 0.999], ["Si", 0.7329, 0.0122, 0.0017], ["Si", 0.7757, 0.5109, 0.9987], ["Ge", 0.9742, 0.2897, 0.0073], ["Ge", 0.0051, 0.7813, 0.9943], ["Ge", 0.4733, 0.2622, 0.0016], ["Ge", 0.5532, 0.7133, 0.9929], ["N", 0.8733, 0.2502, 0.6033], ["Si", 0.3493, 0.5566, 0.6612], ["Si", 0.7542, 0.3395, 0.592], ["N", 0.8977, 0.9261, 0.5668], ["N", 0.1958, 0.3166, 0.7467], ["Si", 0.0282, 0.4304, 0.9474], ["Si", 0.1009, 0.234, 0.7189], ["Al", 0.6257, 0.5041, 0.8099], ["N", 0.6348, 0.5361, 0.8956], ["O", 0.8534, 0.1774, 0.8322], ["O", 0.3649, 0.9433, 0.9634], ["Si", 0.478, 0.5371, 0.8861], ["O", 0.007, 0.0689, 0.9431], ["Si", 0.993, 0.9881, 0.5307], ["Si", 0.6082, 0.8174, 0.6335], ["N", 0.1809, 0.4584, 0.8432], ["Si", 0.1645, 0.0932, 0.8511], ["N", 0.6776, 0.3589, 0.836], ["Al", 0.3599, 0.7779, 0.8393], ["O", 0.7289, 0.5714, 0.5015], ["N", 0.408, 0.1901, 0.7454], ["Al", 0.5019, 0.2788, 0.4843], ["Si", 0.4747, 0.8939, 0.762], ["N", 0.6033, 0.1787, 0.4498], ["Al", 0.388, 0.6351, 0.7534], ["O", 0.0613, 0.3111, 0.6786], ["O", 0.0905, 0.2005, 0.8768], ["Si", 0.8771, 0.1522, 0.6426], ["Si", 0.3892, 0.3189, 0.9289], ["N", 0.3156, 0.7076, 0.6608], ["Si", 0.5702, 0.1474, 0.5707], ["Si", 0.3828, 0.0, 0.6306], ["Al", 0.6578, 0.7313, 0.7194], ["Si", 0.1617, 0.1627, 0.5097], ["N", 0.5824, 0.0151, 0.91], ["Al", 0.2349, 0.8792, 0.9023], ["N", 0.5432, 0.4473, 0.4773], ["N", 0.8164, 0.3661, 0.4569], ["N", 0.7092, 0.4529, 0.6235], ["Al", 0.5625, 0.215, 0.7243], ["N", 0.9572, 0.5032, 0.4931], ["O", 0.0956, 0.8838, 0.5406], ["Al", 0.6188, 0.1571, 0.9357], ["O", 0.8351, 0.2147, 0.6858], ["N", 0.0456, 0.0027, 0.8358], ["O", 0.9828, 0.1853, 0.7444], ["O", 0.656, 0.1275, 0.9879], ["O", 0.4103, 0.8808, 0.8058], ["Si", 0.8451, 0.1588, 0.7315], ["N", 0.0975, 0.6371, 0.8945], ["N", 0.0233, 0.0991, 0.6352], ["Si", 0.7117, 0.9985, 0.6841], ["N", 0.8355, 0.9821, 0.8875], ["Si", 0.1801, 0.7834, 0.6557], ["Si", 0.1118, 0.403, 0.6424], ["Si", 0.8866, 0.5333, 0.79], ["O", 0.958, 0.9755, 0.4812], ["Al", 0.4181, 0.0349, 0.9194], ["Si", 0.7096, 0.5876, 0.6457], ["O", 0.5985, 0.6768, 0.6287], ["O", 0.6704, 0.8675, 0.593], ["Si", 0.714, 0.6462, 0.9193], ["N", 0.4756, 0.384, 0.8925], ["Si", 0.9733, 0.7243, 0.9], ["O", 0.5741, 0.4486, 0.7631], ["Si", 0.4055, 0.0505, 0.536], ["N", 0.1466, 0.3227, 0.5979], ["O", 0.9602, 0.5624, 0.8328], ["Al", 0.4062, 0.7574, 0.9378], ["O", 0.9646, 0.5872, 0.753], ["O", 0.2376, 0.7616, 0.9434], ["Si", 0.5615, 0.4813, 0.7155], ["Si", 0.8889, 0.0375, 0.8408], ["O", 0.3547, 0.3904, 0.7962], ["O", 0.1183, 0.7638, 0.7006], ["O", 0.0628, 0.2905, 0.9588], ["Al", 0.0285, 0.2098, 0.5885], ["O", 0.8194, 0.9592, 0.8071], ["N", 0.1585, 0.5178, 0.9613], ["O", 0.1352, 0.6767, 0.4761], ["O", 0.6112, 0.0999, 0.6943], ["N", 0.2227, 0.4755, 0.6672], ["N", 0.2457, 0.0401, 0.8957], ["N", 0.5712, 0.7248, 0.4715], ["O", 0.7546, 0.7876, 0.7558], ["Si", 0.634, 0.3773, 0.8856], ["Al", 0.2036, 0.3054, 0.8592], ["O", 0.8583, 0.6417, 0.9113], ["Si", 0.7032, 0.9275, 0.9114], ["Si", 0.7477, 0.9258, 0.7658], ["O", 0.9655, 0.793, 0.8567], ["O", 0.3438, 0.8236, 0.4595], ["Si", 0.3416, 0.0875, 0.7123], ["N", 0.2378, 0.939, 0.6424], ["Al", 0.4099, 0.8166, 0.6899], ["Si", 0.2712, 0.5091, 0.8054], ["N", 0.441, 0.0585, 0.5872], ["N", 0.4939, 0.5896, 0.8367], ["N", 0.4585, 0.1912, 0.9461], ["Al", 0.0632, 0.6029, 0.5182], ["Si", 0.4731, 0.8528, 0.478], ["O", 0.7542, 0.5807, 0.7977], ["Si", 0.1398, 0.0459, 0.6593], ["O", 0.6925, 0.0698, 0.5608], ["N", 0.3661, 0.6051, 0.9138], ["Si", 0.917, 0.9668, 0.9322], ["N", 0.8059, 0.0127, 0.7269], ["N", 0.3808, 0.6218, 0.8145], ["N", 0.9016, 0.4296, 0.9796], ["N", 0.4923, 0.753, 0.7375], ["N", 0.4951, 0.1686, 0.5246], ["Al", 0.0868, 0.6839, 0.7466], ["N", 0.4442, 0.4892, 0.6262], ["O", 0.3891, 0.1082, 0.6641], ["N", 0.0439, 0.1272, 0.5392], ["N", 0.3824, 0.9467, 0.7241], ["O", 0.6729, 0.7827, 0.9066], ["Al", 0.1357, 0.1594, 0.9307], ["N", 0.6628, 0.8549, 0.6799], ["O", 0.5681, 0.3468, 0.6914], ["O", 0.2104, 0.1216, 0.9774], ["N", 0.2238, 0.5815, 0.7604], ["N", 0.6635, 0.5787, 0.697], ["O", 0.0796, 0.797, 0.7836], ["O", 0.0043, 0.4275, 0.8987], ["Si", 0.0131, 0.8172, 0.5753], ["Si", 0.786, 0.2884, 0.8083], ["Si", 0.0584, 0.5189, 0.8638], ["O", 0.6897, 0.2841, 0.9179], ["O", 0.9755, 0.6805, 0.5583], ["N", 0.1384, 0.1478, 0.4567], ["O", 0.2578, 0.294, 0.9105], ["Si", 0.0699, 0.8513, 0.8278], ["Al", 0.9675, 0.6336, 0.6174], ["O", 0.6035, 0.9585, 0.7703], ["Si", 0.8149, 0.4529, 0.5029], ["N", 0.1846, 0.108, 0.7038], ["N", 0.069, 0.7667, 0.6204], ["Si", 0.3052, 0.2595, 0.7781], ["O", 0.3925, 0.8397, 0.891], ["N", 0.3706, 0.3167, 0.4487], ["N", 0.7837, 0.032, 0.6382], ["N", 0.6129, 0.2681, 0.5968], ["O", 0.4532, 0.9158, 0.5219], ["O", 0.2721, 0.0717, 0.5196], ["Si", 0.4414, 0.5072, 0.575], ["O", 0.3568, 0.4052, 0.5563], ["N", 0.2491, 0.188, 0.8212], ["O", 0.8288, 0.6635, 0.637], ["N", 0.4116, 0.5227, 0.7108], ["O", 0.4687, 0.8805, 0.6405], ["Si", 0.5825, 0.5795, 0.5021], ["O", 0.0087, 0.4941, 0.6295], ["O", 0.8813, 0.3853, 0.7907], ["O", 0.2017, 0.8223, 0.8516], ["O", 0.1939, 0.3011, 0.5163], ["Si", 0.2106, 0.3899, 0.5562], ["Al", 0.2475, 0.4539, 0.722], ["Si", 0.2171, 0.6201, 0.9262], ["N", 0.9953, 0.828, 0.9388], ["N", 0.3697, 0.3789, 0.9783], ["Si", 0.7664, 0.9748, 0.5894], ["O", 0.1642, 0.5224, 0.547], ["O", 0.7396, 0.2251, 0.7621], ["N", 0.7866, 0.9415, 0.9596], ["Al", 0.567, 0.3762, 0.6357], ["N", 0.5115, 0.5991, 0.5459], ["N", 0.6908, 0.6198, 0.9723], ["O", 0.7802, 0.3796, 0.5434]]}, "definitions": "The barrier for holes is the channel's valence edge less the insulator's, and that for electrons is the insulator's conduction edge less the channel's. By our own rule, the glass's valence edge passes over one filled level for every 20 anions, which in oxides usually puts it 0.2 to 0.7 eV under the highest, and with nitrogen can put it further. Its conduction edge passes over up to as many empty levels that are spread over fewer than ten atoms.", "notes_on_the_results": {"why_null": "Most of this design's stacks have no gap, so charge can cross their interfaces and pin the line-up. The mean barriers are left null, as are those of each stack with no gap."}, "run_times": ["r²SCAN and HSE06 on the channel's crystal in our DFT code (8 atoms): 227 s on 16 vCPUs (AMD EPYC).", "melt, quench and vibrations of the glass with PET-MAD, 6 runs (124 atoms): 2,562 to 3,800 s each on 4 vCPUs (AMD EPYC).", "r²SCAN relaxation of the glass in our DFT code, 6 runs (124 atoms): 82 to 322 s each on 16 vCPUs (AMD EPYC, Intel Xeon).", "levels of the glass in our DFT code, once with HSE06 and twice with dielectric-dependent PBE0, 6 runs (124 atoms): 240 to 288 s each on 16 vCPUs (AMD EPYC).", "melt and quench of the insulator on the channel with PET-MAD, 10 runs (257 atoms): 611 to 1,524 s each on 16 vCPUs (AMD EPYC, Intel Xeon).", "r²SCAN relaxation of the stack in our DFT code, 10 runs (257 atoms): 231 to 495 s each on 16 vCPUs (AMD EPYC, Intel Xeon)."]}